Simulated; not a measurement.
{"subject": "Segregation of W to the coherent interface of Rh(111) with Ru(0001)", "series": ["Guests at the coherent interface of Rh(111) with Ru(0001), in which the guest changes", "W at the interfaces of Rh (fcc), in which the other material or the faces that meet changes"], "method": "Plane-wave PAW r²SCAN, at a cutoff of 450 eV, with no spin–orbit coupling, zero-point energy or entropy. The periodic cell has 132 sites and one guest for every 0.75 nm² of the interface, 9.3 Å from its images. Its size is fixed, and its second interface, whose atoms are held, is 15.4 Å away across the Rh. The learned potential PET-MAD proposed forms at the interface from 16 starts. r²SCAN relaxed 2 of those forms, mostly the likeliest to be lowest. The perfect crystal, in a cell of 108 sites, was searched likewise. The starts had the guest both on sites and in holes, and an atom that it replaces goes to the perfect crystal. A guest beside a vacancy wasn't tried, and a large one may lie lower there. Nor was it tried on the sites of the Ru or inside that, where it may lie lower. Relaxations ran to 0.015 eV/Å, looser than the program's default, on 6 k-points with a Gaussian smearing of 0.25 eV. Each energy is a single point on 33 k-points, at a smearing of 0.15 eV, with a search for lower electronic states, extrapolated to no smearing. In those the program solves a few k-points and interpolates to the rest, which isn't its default, and the search's trials take a coarser mesh. The other cells' meshes are about as dense. The other methods are such single points on r²SCAN's lowest structures, scaled to their own volume of Rh: PBEsol (360 eV, lengths × 0.9943) and RPBE (360 eV, lengths × 1.0142). Neighbours are an element's atoms up to 1.25 times as far as its nearest. A segregation energy is a form's energy less that of the guest's lowest form in the perfect crystal, so a negative one means that the interface binds it. Whether the guest would dissolve or precipitate isn't tested.", "known_errors": "In our tests on 6 cases at interfaces, twice the area moved the lowest segregation energy by 0.04 eV on average (8% of the mean size, and at most 0.11 eV), and the change in the work of separation by 0.07 eV on average (8% of the mean size, and at most 0.18 eV). Harder searches on other potentials found a form over 0.05 eV lower, in the bulk or at the interface, in none of 20 random cases, and on the faces in 4 of 20. None of those tests had a compound wire or SiO2. ", "lab_check": "Too few measurements could be compared to pass or fail our segregation energies at interfaces. Against the only one, a loosely measured enthalpy at Al's interface with Al₂O₃, r²SCAN bound the guest too weakly, by 57% of the measured size.", "clean_interface": {"method": "r²SCAN", "surface_cells_of_wire_and_partner": [1, 1], "angle_between_their_shortest_lattice_vectors_deg": 0.0, "wire_strain_percent": 0, "partner_principal_strains_percent": [-0.6, -0.6], "wire_thickness_A": 15.4, "partner_thickness_A": 8.5, "wire_atoms_in_a_full_layer": 12, "wire_atoms_added_at_the_interface": 0, "wires_outer_layers": [{"atoms": 12, "spacing_from_the_partners_first_layer_A": 2.16}], "pairs_across_the_interface": {"Rh-Ru": {"shortest_A": 2.66, "within_3.46_A": {"pairs_per_nm2": 48.0, "mean_A": 2.66}}}, "work_of_separation_J_m2": 5.1, "work_of_parting_one_layer_within_the_wire_J_m2": 4.34, "found_by": "learned potentials' searches over translations and the number of the wire's atoms, with the lowest forms relaxed in r²SCAN. The orientation and termination were chosen, and the interface was kept sharp."}, "in_the_perfect_crystal": [{"form": "in place of Rh", "r²SCAN": {"site_without_the_guest": {"neighbours": "12 Rh at a mean 2.69 Å", "Voronoi_volume_A3": 13.7}, "guest_to_neighbours_A": {"Rh": [2.67, 2.67, 2.67, 2.67, 2.67, 2.67, 2.67, 2.67, 2.67, 2.67, 2.67, 2.67]}, "guest_Voronoi_volume_A3": 13.5, "largest_move_of_the_host_A": 0.03, "guest_Bader_charge_e": 1.19}}], "at_the_interface": [{"form": "in place of Rh, 3.3 Å from the plane", "such_places_per_nm2": 15.99, "r²SCAN": {"site_without_the_guest": {"neighbours": "12 Rh at a mean 2.70 Å", "Voronoi_volume_A3": 13.8}, "guest_to_neighbours_A": {"Rh": [2.65, 2.65, 2.65, 2.66, 2.66, 2.66, 2.66, 2.67, 2.67, 2.72, 2.72, 2.72]}, "guest_Voronoi_volume_A3": 13.5, "largest_move_of_the_host_A": 0.03, "guest_Bader_charge_e": 1.16, "segregation_energy_eV": 0.19}}, {"form": "in place of Rh, 1.1 Å from the plane", "such_places_per_nm2": 15.99, "r²SCAN": {"site_without_the_guest": {"neighbours": "3 Ru at a mean 2.66 Å and 9 Rh at a mean 2.70 Å", "Voronoi_volume_A3": 13.7}, "guest_to_neighbours_A": {"Rh": [2.67, 2.67, 2.67, 2.67, 2.67, 2.67, 2.67, 2.68, 2.68], "Ru": [2.69, 2.69, 2.69]}, "guest_Voronoi_volume_A3": 13.6, "largest_move_of_the_host_A": 0.02, "guest_Bader_charge_e": 1.1, "segregation_energy_eV": 0.34}}], "lowest_form": {"segregation_energy_eV": {"r²SCAN": 0.19, "PBEsol": 0.16, "RPBE": 0.16}, "agreement": "The methods agree on the sign. In r²SCAN, PBEsol and RPBE the guest prefers the bulk. They span 0.03 eV, or 16% of the largest."}, "cohesion": {"method": "The cell is parted between its two materials by 13 Å of vacuum, with a dipole correction, and relaxed. The change in the work of separation is the guest's energy on the faces less that in its lowest form at the interface (Rice and Wang's measure), so a positive one strengthens it and a negative one embrittles it. This is ideal brittle parting, with no plasticity, and it matters only as far as the guest gathers there. r²SCAN relaxed 2 of the potential's forms on the faces. The two materials stay joined at the cell's second interface.", "lab_check": "This sort missed its lab check, of the sign of a guest's effect on adhesion. With the guest in the lowest form that counted on either face, r²SCAN (in some cases r²SCAN+rVV10) had the right sign in 12 of 13 cases where it lowers a measured adhesion, and in 6 of 11 where it raises one (3 of 11 before we found values on oxides' faces unsound, and stopped counting them). With the guest kept on the wire's face those were 9 of 13 and 9 of 11. Most of the measurements are loose, and a bare face can be far more reactive than a real one.", "doubts": ["Some of these results are doubtful; see the notes after them."], "with_the_guest_on_the_face_of_the_wire": {"form": "in place of Rh, 2.1 Å beneath the outermost plane of the face of Rh", "r²SCAN": {"site_without_the_guest": {"neighbours": "12 Rh at a mean 2.68 Å", "Voronoi_volume_A3": 13.5}, "guest_to_neighbours_A": {"Rh": [2.6, 2.6, 2.6, 2.66, 2.66, 2.66, 2.66, 2.66, 2.66, 2.73, 2.73, 2.73]}, "guest_Voronoi_volume_A3": 13.3, "largest_move_of_the_host_A": 0.04, "guest_Bader_charge_e": 1.24, "change_in_work_function_eV": -0.06, "segregation_energy_eV": -0.35}, "change_in_work_of_separation_eV_per_guest": {"r²SCAN": -0.54, "PBEsol": -0.5, "RPBE": -0.49}, "at_this_coverage": {"r²SCAN": {"J_m2": -0.12, "percent_of_the_clean_work": -2.3}}, "agreement": "The methods agree on the sign. In r²SCAN, PBEsol and RPBE it lowers the work of separation of the interface. They span 0.05 eV, or 9% of the largest."}, "with_the_guest_on_the_face_of_the_other_material": {"form": "added, 1.7 Å beyond the outermost plane of the face of Ru", "r²SCAN": {"guest_to_neighbours_A": {"Ru": [2.33, 2.33, 2.33]}, "largest_move_of_the_host_A": 0.15, "guest_Bader_charge_e": 0.49, "change_in_work_function_eV": -0.85, "segregation_energy_eV": 2.78}, "change_in_work_of_separation_eV_per_guest": {"r²SCAN": 2.59, "PBEsol": 2.69, "RPBE": 2.45}, "at_this_coverage": {"r²SCAN": {"J_m2": 0.55, "percent_of_the_clean_work": 10.8}}, "agreement": "The methods agree on the sign. In r²SCAN, PBEsol and RPBE it raises the work of this parting, which isn't the easiest. They span 0.24 eV, or 9% of the largest."}, "notes_on_the_results": {"doubts": ["In r²SCAN, on the faces, the cell without the guest is magnetic, which may be an artefact.", "The clean Rh parts more easily within itself, so this isn't where the joint would break, and its own atoms may also gain by staying on the other face."]}}, "structure": {"about": "The lowest form at the interface, relaxed in r²SCAN, in Å, from the guest outwards. The interface is normal to z.", "cell": [[8.062, 4.654, 0.0], [-8.062, 4.654, 0.0], [1.344, -0.776, 23.932]], "atoms": "W 0.00 0.00 0.00; Rh 0.00 -1.54 -2.16; Rh 1.33 0.77 -2.16; Rh -1.33 0.77 -2.16; Rh -2.66 0.00 0.02; Rh -1.33 2.31 0.02; Rh 1.33 2.31 0.02; Rh 2.66 0.00 0.02; Rh -1.33 -2.31 0.02; Rh 1.33 -2.31 0.02; Rh 0.00 1.54 2.24; Rh 1.34 -0.77 2.24; Rh -1.34 -0.77 2.24; Rh 2.69 -1.55 -2.17; Rh 0.00 3.11 -2.17; Rh -2.70 -1.55 -2.17; Rh 2.69 1.55 2.25; Rh 0.00 -3.11 2.25; Rh -2.69 1.55 2.25; Rh 1.34 -0.77 -4.36; Rh -1.34 -0.77 -4.36; Rh 0.00 1.55 -4.36; Rh -1.34 -3.88 -2.17; Rh 4.03 0.78 -2.17; Rh -4.03 0.78 -2.17; Rh -2.69 3.10 -2.17; Rh -4.03 2.33 0.02; Rh 4.03 2.33 0.02; Rh 0.00 -4.65 0.02; Rh 4.03 -0.78 2.25; Rh 1.34 3.88 2.25; Rh 2.69 -3.10 2.25; Rh -4.03 -0.78 2.25; Ru 0.00 -1.55 4.42; Ru -1.34 0.78 4.42; Ru 1.35 0.78 4.42; Rh -5.38 0.00 0.02; Rh 5.38 0.00 0.02; Rh 0.00 -3.12 -4.39; Rh -2.70 1.56 -4.39; Rh 2.70 1.56 -4.39; Ru -2.69 -1.55 4.44; Ru 2.69 -1.55 4.44; Ru 0.00 3.11 4.44; Rh -1.34 3.87 -4.36; Rh 1.34 3.87 -4.36; Rh 4.03 -0.77 -4.36; Rh -4.03 -0.77 -4.36; Rh -2.68 -3.10 -4.36; Rh -5.37 -1.55 -2.17; Ru -1.34 -3.87 4.42; Ru 1.35 -3.87 4.42; Rh 5.37 1.55 2.25; Ru -4.03 0.78 4.42; Ru 4.03 0.78 4.42; Rh 0.00 0.00 -6.56; Ru -1.34 -0.77 6.53; Ru 1.34 -0.77 6.53; Ru 0.00 1.55 6.53; Rh -1.34 2.33 -6.56; Rh 2.69 0.00 -6.56; Rh 1.34 2.33 -6.56; Rh -2.69 0.00 -6.56; Rh 1.34 -2.33 -6.56; Rh -1.34 -2.33 -6.56; Rh -5.38 1.55 -4.36; Rh -6.72 0.78 -2.17; Rh 6.72 -0.77 2.25; Ru -5.38 -1.55 4.42; Ru 5.38 -1.55 4.42; Ru 0.00 -3.10 6.54; Ru -2.69 1.55 6.54; Ru 2.69 1.55 6.54; Ru -4.03 -0.77 6.53; Ru 4.03 -0.78 6.53; Ru 2.69 -3.10 6.53; Rh 0.00 4.65 -6.56; Rh -4.03 -2.33 -6.56; Rh -4.03 2.33 -6.56; Rh 5.37 0.00 -6.56; Rh -5.37 0.00 -6.56; Ru 5.37 1.55 6.53; Ru 0.00 -1.55 8.67; Ru -1.34 0.78 8.67; Ru 1.34 0.78 8.67; Rh 0.00 -1.55 -8.75; Rh 1.34 0.78 -8.75; Rh -1.34 0.78 -8.75; Ru -2.69 -1.55 8.67; Ru 2.69 -1.55 8.68; Ru 0.00 3.11 8.68; Rh 2.69 -1.55 -8.75; Rh 0.00 3.11 -8.75; Rh -2.69 -1.55 -8.75; Ru -6.72 -0.77 6.53; Ru 6.72 -0.77 6.53; Ru -1.34 -3.88 8.67; Ru 1.35 -3.88 8.67; Ru -4.03 0.78 8.67; Ru 4.03 0.78 8.67; Rh -1.34 -3.88 -8.75; Rh 4.03 0.78 -8.75; Rh -4.03 0.78 -8.75; Rh -2.69 3.10 -8.75; Ru -5.37 -1.55 8.67; Ru 5.38 -1.55 8.67; Rh -5.37 -1.55 -8.75; Ru -1.34 -0.78 10.79; Ru 0.00 1.55 10.79; Ru 1.34 -0.78 10.79; Rh -6.72 0.78 -8.75; Rh -1.34 -0.78 -10.98; Rh 0.00 1.55 -10.98; Rh 1.34 -0.78 -10.98; Ru -2.69 1.55 10.79; Ru 0.00 -3.10 10.79; Ru 2.69 1.55 10.79; Rh -2.69 1.55 -10.98; Rh 0.00 -3.10 -10.98; Rh 2.69 1.55 -10.98; Ru -4.03 -0.78 10.79; Ru -2.69 -3.10 10.79; Ru 2.69 -3.10 10.79; Ru 4.03 -0.78 10.79; Rh -1.34 3.88 -10.98; Rh 1.34 3.88 -10.98; Rh -4.03 -0.78 -10.98; Rh -2.69 -3.10 -10.98; Rh 4.03 -0.78 -10.98; Rh -5.37 1.55 -10.98; Ru -6.72 -0.78 10.79; Ru 6.72 -0.78 10.79"}, "run_times": ["relaxations with the learned potential PET-MAD, which propose the guest's sites, 3 runs (108 to 132 atoms): 104 to 150 s each on 16 vCPUs (AMD EPYC, Intel Xeon).", "r²SCAN relaxation, 8 runs (108 to 132 atoms): 100 to 814 s each on 8 vCPUs (AMD EPYC, Intel Xeon).", "r²SCAN single point, with a search for lower electronic states, in the DFT code, 3 runs (108 to 132 atoms): 33 to 122 s each on one H200.", "PBEsol stresses of the perfect crystal, for its lattice, in the DFT code (1 atoms): 6 s on 16 vCPUs (AMD EPYC).", "PBEsol single point, with a search for lower electronic states, in the DFT code, 2 runs (108 atoms): 133 to 144 s each on 8 vCPUs (AMD EPYC).", "RPBE stresses of the perfect crystal, for its lattice, in the DFT code (1 atoms): 5 s on 16 vCPUs (AMD EPYC).", "RPBE single point, with a search for lower electronic states, in the DFT code, 2 runs (108 atoms): 238 to 247 s each on 8 vCPUs (AMD EPYC).", "r²SCAN single point, with a search for lower electronic states, in the DFT code, 3 runs (132 atoms): 1,052 to 1,411 s each on 16 vCPUs (Intel Xeon, Intel Xeon 6975P-C).", "PBEsol single point, with a search for lower electronic states, in the DFT code, 2 runs (132 atoms): 291 to 514 s each on 16 vCPUs (AMD EPYC, AMD EPYC 9R45).", "RPBE single point, with a search for lower electronic states, in the DFT code, 2 runs (132 atoms): 387 to 568 s each on 16 vCPUs (AMD EPYC, Intel Xeon 6975P-C).", "r²SCAN relaxation (132 atoms): 20 s on one H200.", "r²SCAN relaxation, 2 runs (132 to 133 atoms): 548 to 1,048 s each on 16 vCPUs (AMD EPYC).", "r²SCAN relaxation (132 atoms): 17 s on one H100.", "r²SCAN single point, with a search for lower electronic states, in the DFT code, 2 runs (132 to 133 atoms): 121 to 152 s each on one H100.", "PBEsol single point, with a search for lower electronic states, in the DFT code, 2 runs (132 to 133 atoms): 38 to 40 s each on one H100.", "PBEsol single point, with a search for lower electronic states, in the DFT code (132 atoms): 1,099 s on 32 vCPUs (AMD EPYC 9755).", "RPBE single point, with a search for lower electronic states, in the DFT code, 2 runs (132 to 133 atoms): 42 to 44 s each on one H100.", "RPBE single point, with a search for lower electronic states, in the DFT code (132 atoms): 885 s on 32 vCPUs (Intel Xeon)."]}